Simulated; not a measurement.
{"material": "ZrNi₂Si₂ on O-terminated diamond(001)", "family": "contacts to diamond", "design": {"semiconductor": "diamond", "face": "(001)", "contact": "ZrNi2Si2", "termination": "O"}, "name": "ZrNi₂Si₂ on O-terminated diamond(001)", "semiconductor": "diamond", "semiconductor_face": "(001)", "contact": "ZrNi2Si2", "contact_structure": "relaxed from COD 1530965", "contact_space_group": "I4/mmm", "spin": "none, so any magnetic order is left out", "terminating_element": "O", "segregated_element": null, "method": "Periodic cells of alternating semiconductor and contact, each with two interfaces and its own orientation of the contact, which takes the strain. The learned potential PET-MAD chose each cell's endings and arrangement. Our DFT code then relaxed all but the semiconductor's middle in r²SCAN (PAW, 480 eV). A barrier joins r²SCAN's Fermi level to the bulk's HSE06 band edges through the electrostatic potential in that middle, with spin–orbit coupling in the valence edge. It and the interface energy are means of the cell's two interfaces. The interface energy is against the bulk semiconductor and the strained contact, whose strain energy is the learned potential's, at the chemical potentials given, which are in the middle of any range that is left free, and against the pure element for any added atoms. That with no reservoir has each cell at the potentials that favour it least, of those that the two crystals allow. A relaxation has settled once its forces are under 0.12 eV/Å and the next step promises under 0.03 eV, or once they are under 0.35 eV/Å and two steps have gained under 0.03 eV.", "check_against_measurements": {"summary": "This method failed its comparison with measurements on such contacts. Against published hole barriers of 38 contacts on bare or terminated diamond, it was 0.62 eV off (root mean square), and 0.31 eV too high on average. The difference between two contacts or terminations was 0.66 eV off, which ties with the 0.67 eV of predicting none. Compounds and interface energies are unchecked. That comparison came before terminated faces were made to keep their order, and a rerun of most of those cases was no better. The calculated gap is 5.30 eV, against a measured 5.47 (as quoted by Baumann and Nemanich, Journal of Applied Physics 83, 2072, 1998). So these values are this method's, and aren't known to be a real contact's.", "properties": {}}, "notes": ["with one cell, the barrier is that of the arrangement found, and another search could give a different one", "the interface energy includes the added atoms' binding, against their own gas or crystal, so it can be negative", "every interface is clean and at 0 K; the search lets the outer 3 to 4 Å of each crystal mix, which for a reactive metal can take up most or all of the contact, as that may be only 11 Å thick", "the search is short and can miss the lowest arrangement, and the barriers have no image lowering or band bending", "the k-mesh is shifted to leave out the zone's centre, so states at a band's very edge aren't sampled; a negative barrier means that the Fermi level lies in the band, and its size is rough", "VASP supplied the band edges' small steps from the k-mesh to the true extrema, and the spin–orbit shift", "each face has one terminating atom for each of its outer atoms, and the search favoured arrangements that keep that layer on it under the contact"], "electron_barrier_eV": 3.59, "hole_barrier_eV": 1.7, "hse06_band_gap_eV": 5.3, "interface_energy_J_per_m2": -4.96, "interface_energy_with_no_reservoir_J_per_m2": -3.18, "values_are": "means over the cells", "cells_without_a_result": 0, "barrier_standard_error_eV": 0.52, "barrier_standard_error_is": "from the 0.52 eV by which such a contact's cells usually scatter", "chemical_potentials_against_the_elements_eV": {"C": 0.0, "Zr": -1.41, "Ni": -0.71, "Si": -0.71}, "cells": [{"contact_face": "(001)", "contact_strains_percent": [-5.1, -5.1], "area_angstrom2": 25.4, "formula": "C92Ni12O8Si12Zr8", "electron_barrier_eV": 3.59, "hole_barrier_eV": 1.7, "interface_energy_J_per_m2": -4.96, "k_mesh": [6, 6, 1], "largest_force_eV_per_angstrom": 0.25, "relaxation_settled": true, "thickest_mixed_layer_angstrom": 0.0, "contact_atoms": 32, "contact_atoms_over_3.6_angstrom_from_the_semiconductors": 28, "structure_from_the_learned_potential": {"lattice_angstrom": [[5.035, 0.0, 0.0], [0.0, 5.035, 0.0], [-1.265, -1.254, 40.191]], "species": ["Ni", "Ni", "Ni", "Ni", "Si", "Si", "Zr", "Zr", "O", "O", "O", "O", "C", "C", "C", "C", "C", "C", "C", "C", "C", "C", "C", "C", "C", "C", "C", "C", "C", "C", "C", "C", "C", "C", "C", "C", "C", "C", "C", "C", "C", "C", "C", "C", "C", "C", "C", "C", "C", "C", "C", "C", "C", "C", "C", "C", "C", "C", "C", "C", "C", "C", "C", "C", "C", "C", "C", "C", "C", "C", "C", "C", "C", "C", "C", "C", "C", "C", "C", "C", "C", "C", "C", "C", "C", "C", "C", "C", "C", "C", "C", "C", "C", "C", "C", "C", "C", "C", "C", "C", "C", "C", "C", "C", "O", "O", "O", "O", "Zr", "Zr", "Si", "Si", "Ni", "Ni", "Ni", "Ni", "Si", "Si", "Zr", "Zr", "Si", "Si", "Ni", "Ni", "Ni", "Ni", "Si", "Si", "Zr", "Zr", "Si", "Si"], "cartesian_positions_angstrom": [[5.047, 1.251, -15.042], [2.523, 3.771, -15.04], [2.522, 1.251, -15.04], [5.047, 3.771, -15.04], [3.786, 2.51, -13.701], [1.268, -0.006, -13.678], [1.262, 2.514, -12.336], [3.779, -0.004, -12.164], [2.509, 3.744, -11.037], [0.014, 3.747, -11.038], [2.509, 1.279, -11.037], [0.014, 1.279, -11.038], [2.522, 3.337, -9.718], [5.031, 3.342, -9.719], [2.523, 1.695, -9.722], [5.031, 1.699, -9.724], [3.777, 3.701, -8.905], [1.26, 3.7, -8.905], [1.257, 1.341, -8.908], [3.776, 1.339, -8.907], [1.256, 0.002, -8.09], [3.774, 0.001, -8.083], [1.258, 2.52, -7.929], [3.773, 2.52, -7.926], [2.513, 0.004, -7.161], [5.035, 0.005, -7.16], [2.513, 2.521, -7.071], [-0.001, 2.52, -7.071], [2.517, 1.25, -6.226], [2.522, 3.792, -6.225], [5.034, 3.792, -6.224], [0.002, 1.252, -6.222], [1.259, 3.792, -5.341], [3.778, 3.794, -5.334], [3.776, 1.247, -5.339], [1.262, 1.245, -5.337], [1.258, 2.52, -4.456], [3.776, 2.52, -4.454], [3.778, 0.004, -4.443], [1.259, -0.0, -4.444], [2.518, 2.518, -3.561], [2.518, 0.0, -3.561], [0.0, 2.518, -3.561], [0.0, 0.0, -3.561], [2.518, 3.777, -2.67], [2.518, 1.259, -2.67], [0.0, 3.777, -2.67], [0.0, 1.259, -2.67], [3.777, 1.259, -1.78], [3.777, 3.777, -1.78], [1.259, 1.259, -1.78], [1.259, 3.777, -1.78], [3.777, 2.518, -0.89], [3.777, 5.036, -0.89], [1.259, 2.518, -0.89], [1.259, 5.036, -0.89], [0.0, 0.0, 0.0], [0.0, 2.518, 0.0], [2.518, 0.0, 0.0], [2.518, 2.518, 0.0], [0.0, 1.259, 0.89], [0.0, 3.777, 0.89], [2.518, 1.259, 0.89], [2.518, 3.777, 0.89], [1.259, 3.777, 1.78], [1.259, 1.259, 1.78], [3.777, 3.777, 1.78], [3.777, 1.259, 1.78], [1.259, 0.0, 2.67], [1.259, 2.518, 2.67], [3.777, 0.0, 2.67], [3.777, 2.518, 2.67], [2.518, 2.518, 3.561], [2.518, 0.0, 3.561], [5.036, 2.518, 3.561], [5.036, 0.0, 3.561], [5.037, 1.259, 4.442], [5.034, 3.776, 4.445], [2.515, 1.26, 4.456], [2.521, 3.776, 4.454], [3.791, 1.251, 5.337], [1.243, 1.265, 5.34], [1.247, 3.774, 5.336], [3.79, 3.775, 5.338], [1.241, 2.518, 6.232], [3.791, 5.031, 6.232], [3.79, 2.514, 6.227], [1.246, 5.037, 6.222], [2.516, 2.517, 7.068], [2.517, 5.038, 7.069], [5.032, 2.518, 7.172], [5.038, 5.039, 7.168], [2.515, 1.26, 7.926], [2.511, 3.778, 7.92], [5.036, 3.779, 8.089], [5.032, 1.26, 8.095], [1.338, 1.264, 8.903], [1.339, 3.781, 8.906], [3.69, 1.263, 8.907], [3.69, 3.78, 8.902], [1.693, 2.528, 9.716], [1.698, 5.037, 9.715], [3.34, 5.033, 9.714], [3.337, 2.527, 9.716], [1.285, 2.506, 11.036], [3.749, 0.006, 11.032], [1.284, 0.011, 11.035], [3.75, 2.509, 11.033], [5.034, 3.778, 12.162], [2.518, 1.26, 12.326], [5.037, 1.258, 13.667], [2.518, 3.775, 13.69], [3.778, 5.037, 15.024], [1.258, 2.513, 15.026], [3.778, 2.512, 15.025], [1.257, 5.036, 15.026], [5.035, 3.775, 16.402], [2.518, 1.257, 16.403], [5.036, 1.258, 17.554], [2.518, 3.776, 17.548], [5.036, 3.775, 18.719], [2.519, 1.257, 18.718], [1.261, 5.033, 20.086], [3.778, 2.515, 20.086], [3.778, 5.034, 20.088], [1.26, 2.516, 20.088], [5.037, 1.257, 21.456], [2.52, 3.774, 21.455], [5.038, 3.776, 22.614], [2.52, 1.258, 22.62], [5.037, 1.258, 23.771], [2.52, 3.775, 23.772]]}, "structure_relaxed_in_r2scan": {"lattice_angstrom": [[5.035, 0.0, 0.0], [0.0, 5.035, 0.0], [-1.262, -1.256, 40.26]], "species": ["Ni", "Ni", "Ni", "Ni", "Si", "Si", "Zr", "Zr", "O", "O", "O", "O", "C", "C", "C", "C", "C", "C", "C", "C", "C", "C", "C", "C", "C", "C", "C", "C", "C", "C", "C", "C", "C", "C", "C", "C", "C", "C", "C", "C", "C", "C", "C", "C", "C", "C", "C", "C", "C", "C", "C", "C", "C", "C", "C", "C", "C", "C", "C", "C", "C", "C", "C", "C", "C", "C", "C", "C", "C", "C", "C", "C", "C", "C", "C", "C", "C", "C", "C", "C", "C", "C", "C", "C", "C", "C", "C", "C", "C", "C", "C", "C", "C", "C", "C", "C", "C", "C", "C", "C", "C", "C", "C", "C", "O", "O", "O", "O", "Zr", "Zr", "Si", "Si", "Ni", "Ni", "Ni", "Ni", "Si", "Si", "Zr", "Zr", "Si", "Si", "Ni", "Ni", "Ni", "Ni", "Si", "Si", "Zr", "Zr", "Si", "Si"], "cartesian_positions_angstrom": [[5.042, 1.252, -15.068], [2.512, 3.78, -15.067], [2.512, 1.251, -15.067], [5.042, 3.78, -15.067], [3.778, 2.516, -13.74], [1.259, -0.002, -13.691], [1.26, 2.516, -12.389], [3.777, -0.003, -12.141], [2.507, 3.747, -11.036], [0.013, 3.748, -11.038], [2.507, 1.283, -11.038], [0.012, 1.284, -11.039], [2.522, 3.334, -9.72], [5.032, 3.334, -9.722], [2.522, 1.695, -9.723], [5.032, 1.695, -9.723], [3.778, 3.699, -8.906], [1.258, 3.7, -8.906], [1.259, 1.336, -8.906], [3.777, 1.341, -8.906], [1.26, 0.001, -8.094], [3.776, 0.003, -8.095], [1.257, 2.518, -7.924], [3.775, 2.52, -7.923], [2.519, 0.006, -7.171], [5.035, 0.006, -7.173], [2.516, 2.519, -7.071], [-0.002, 2.518, -7.07], [2.515, 1.249, -6.226], [2.517, 3.794, -6.234], [5.032, 3.794, -6.232], [-0.002, 1.247, -6.227], [1.258, 3.791, -5.344], [3.773, 3.794, -5.339], [3.775, 1.246, -5.338], [1.256, 1.246, -5.336], [1.259, 2.522, -4.454], [3.777, 2.52, -4.455], [3.777, 0.003, -4.442], [1.259, -0.002, -4.444], [2.518, 2.518, -3.561], [2.518, 0.0, -3.561], [0.0, 2.518, -3.561], [0.0, 0.0, -3.561], [2.518, 3.777, -2.67], [2.518, 1.259, -2.67], [0.0, 3.777, -2.67], [0.0, 1.259, -2.67], [3.777, 1.259, -1.78], [3.777, 3.777, -1.78], [1.259, 1.259, -1.78], [1.259, 3.777, -1.78], [3.777, 2.518, -0.89], [3.777, 5.036, -0.89], [1.259, 2.518, -0.89], [1.259, 5.036, -0.89], [0.0, 0.0, 0.0], [0.0, 2.518, 0.0], [2.518, 0.0, 0.0], [2.518, 2.518, 0.0], [0.0, 1.259, 0.89], [0.0, 3.777, 0.89], [2.518, 1.259, 0.89], [2.518, 3.777, 0.89], [1.259, 3.777, 1.78], [1.259, 1.259, 1.78], [3.777, 3.777, 1.78], [3.777, 1.259, 1.78], [1.259, 0.0, 2.67], [1.259, 2.518, 2.67], [3.777, 0.0, 2.67], [3.777, 2.518, 2.67], [2.518, 2.518, 3.561], [2.518, 0.0, 3.561], [5.036, 2.518, 3.561], [5.036, 0.0, 3.561], [5.032, 1.259, 4.443], [5.033, 3.776, 4.443], [2.52, 1.26, 4.457], [2.516, 3.776, 4.456], [3.792, 1.265, 5.342], [1.242, 1.258, 5.338], [1.241, 3.777, 5.335], [3.79, 3.778, 5.34], [1.241, 2.52, 6.229], [3.791, 5.04, 6.23], [3.792, 2.52, 6.232], [1.24, 5.033, 6.225], [2.517, 2.518, 7.069], [2.513, 5.035, 7.065], [5.034, 2.514, 7.177], [5.038, 5.03, 7.172], [2.515, 1.258, 7.924], [2.517, 3.778, 7.925], [5.034, 3.775, 8.098], [5.032, 1.252, 8.097], [1.335, 1.256, 8.907], [1.337, 3.774, 8.908], [3.696, 1.258, 8.907], [3.696, 3.777, 8.909], [1.698, 2.52, 9.724], [1.697, 5.028, 9.724], [3.336, 5.032, 9.726], [3.336, 2.52, 9.724], [1.286, 2.51, 11.04], [3.748, 0.013, 11.041], [1.287, 0.006, 11.04], [3.746, 2.505, 11.04], [5.033, 3.776, 12.145], [2.514, 1.259, 12.39], [5.032, 1.259, 13.692], [2.514, 3.777, 13.742], [3.779, 5.042, 15.066], [1.25, 2.512, 15.067], [3.779, 2.512, 15.067], [1.25, 5.042, 15.067], [5.032, 3.777, 16.439], [2.515, 1.259, 16.437], [5.033, 1.26, 17.585], [2.515, 3.777, 17.564], [5.033, 3.777, 18.764], [2.515, 1.26, 18.766], [1.256, 5.036, 20.129], [3.774, 2.519, 20.129], [3.774, 5.036, 20.129], [1.256, 2.519, 20.129], [5.033, 1.26, 21.494], [2.515, 3.778, 21.494], [5.033, 3.778, 22.678], [2.515, 1.26, 22.69], [5.033, 1.26, 23.821], [2.515, 3.778, 23.82]]}}], "notes_on_the_results": {"notes": ["the search could add or remove atoms at the chemical potentials given, as if from a reservoir, and the interface energy includes what that gained; had the two crystals been their only source, with pure elements left over, the same cells would give −3.18 J/m², or less if those elements reacted in turn"]}, "run_times": ["structure search with the learned potential PET-MAD, 6 runs (116 to 271 atoms): 662 to 1,674 s each on 16 vCPUs (AMD EPYC, Intel Xeon).", "r²SCAN relaxation in our DFT code (132 atoms): 473 s on 16 vCPUs (Intel Xeon).", "r²SCAN single point in our DFT code (132 atoms): 431 s on 16 vCPUs (Intel Xeon)."]}